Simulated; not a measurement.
{"formula": "Ba2Sc2Ge2O", "space_group": "I4/mmm", "property": "band gap", "method": {"name": "HSE06, without phonons or spin–orbit coupling", "program": "dft", "known_error": "In our tests HSE06 closed several narrow gaps, of up to 0.3 eV, and an optical one of 0.75 eV. A zero can also be false where the real crystal has a lower symmetry."}, "notes": ["The calculation keeps the crystal's symmetry, so it could miss a gap that needs orbitals or charges to order, or atoms to pair."], "caution": "The crystal's structure or ground state is in some doubt; see the notes after the results.", "structure": {"cell": {"a": 4.438, "c": 17.373}, "sites": [["Ba", "4e", 0, 0, 0.1698], ["Sc", "4c", 0, 0.5, 0], ["Ge", "4e", 0, 0, 0.3914], ["O", "2a", 0, 0, 0]], "relaxed_in": "r²SCAN+rVV10", "starting_structure": "a calculated one from the Alexandria database"}, "values": {"band_gap_eV": 0.0}, "ground_state": {"method": "r²SCAN+rVV10", "program": "dft", "energy_above_hull_meV_per_atom": 0, "band_gap_eV": 0.0, "magnetic_order": "none"}, "notes_on_the_results": {"notes": ["The bands touch, cross or nearly do, so any gap is under 0.05 eV.", "The band edges aren't followed once the gap has closed, so how far the bands overlap or have crossed is unknown.", "The remaining notes are on the crystal's structure and ground state.", "The ground state's bands, in r²SCAN+rVV10, touch or overlap only slightly, and that functional can close a real gap."]}, "run_times": {"this_property": ["HSE06 single point with band energies (7 atoms, 147 k-points, bands at 7 k-points): 25 s on 16 vCPUs (AMD EPYC)."]}}